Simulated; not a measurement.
{"formula": "NaCa2Al2(PO4)2(OH)F4·2H2O", "space_group": "P2_1/m", "property": "effective masses", "method": {"name": "r²SCAN without spin–orbit coupling or phonons, as the bare bands' conductivity masses, averaged over each edge's carriers at 300 K", "program": "The DFT code and BoltzTraP2 26.3.1", "known_error": "We have no test on bands as narrow as its holes', whose masses depend strongly on the functional, and whose real carriers often hop as small polarons, while in our tests the electrons' masses of 12 semiconductors were 8% off HSE06's."}, "notes": ["A carrier's mass is the harmonic mean over directions.", "The distance to the next band is the least at one k-point, among the states within 0.1 eV of the edge.", "Values are capped at 50 mₑ. A heavier mass is only rough, and the interpolation's noise can make it far too light.", "The remaining notes are on the crystal's structure and ground state.", "The gap in r²SCAN is typically 20 to 30% too narrow, by our tests."], "structure": {"cell": {"a": 5.434, "b": 10.684, "c": 9.465, "beta": 105.44}, "sites": [["Na", "2e", 0.2077, 0.25, 0.1886], ["Ca", "4f", 0.2415, 0.5828, 0.645], ["Al", "4f", 0.2257, 0.5938, 0.2418], ["H", "2e", 0.9642, 0.25, 0.6416], ["H", "4f", 0.1729, 0.5184, 0.9387], ["H", "4f", 0.2268, 0.1214, 0.895], ["P", "2e", 0.3697, 0.25, 0.5448], ["P", "2e", 0.6417, 0.25, 0.0097], ["O", "2e", 0.0816, 0.25, 0.4724], ["O", "2e", 0.3517, 0.25, 0.9741], ["O", "2e", 0.5219, 0.25, 0.4291], ["O", "2e", 0.7646, 0.25, 0.1763], ["O", "2e", 0.8977, 0.25, 0.728], ["O", "4f", 0.1326, 0.0421, 0.8558], ["O", "4f", 0.2612, 0.6337, 0.0565], ["O", "4f", 0.4414, 0.1317, 0.6443], ["F", "4f", 0.1401, 0.5317, 0.4035], ["F", "4f", 0.3396, 0.0587, 0.214]], "relaxed_in": "r²SCAN", "starting_structure": "a measured one from the Crystallography Open Database"}, "values": {"electron_mass_mₑ": 0.53, "electron_masses_by_direction_mₑ": {"at 3° from the normal to the ab plane": 0.54, "across that direction": 0.53}, "electron_density_of_states_mass_mₑ": 0.53, "effective_density_of_conduction_states_at_300_K_per_cm3": 9.5e+18, "conduction_bottom_at": "Γ", "distance_to_the_next_conduction_band_eV": 1.03, "hole_mass_mₑ": 6.5, "hole_masses_by_direction_mₑ": {"along a": 2.2, "along b": "over 50", "normal to the ab plane": "over 50"}, "hole_density_of_states_mass_mₑ": 11, "effective_density_of_valence_states_at_300_K_per_cm3": 9.1e+20, "valence_top_at": "Γ", "distance_to_the_next_valence_band_eV": 0.0}, "ground_state": {"method": "r²SCAN", "program": "dft", "energy_above_hull_meV_per_atom": 0, "magnetic_order": "none"}, "notes_on_the_results": {"notes": ["Holes, whose edge lies at Γ: 2.22 mₑ along a, 110 along b and 310 normal to the ab plane, with a harmonic mean of 6.50. Their density-of-states mass, with all bands and valleys, is 11.0 mₑ. At the edge's own wavevector, the next band lies 0.03 eV lower. Among the states within 0.1 eV of the edge, that vertical distance falls to zero."]}, "run_times": {"this_property": ["r²SCAN single point with band energies, 5 runs (54 atoms, 24 k-points): from 22 s (bands at 38 k-points) to 1.9 min (bands at 320 k-points) on 16 vCPUs (AMD EPYC), summing to 4.7 min.", "BoltzTraP2, band interpolation and Boltzmann transport (54 atoms, 9 bands, 300 irreducible k-points): 5 s on 4 vCPUs (AMD EPYC).", "Together these used 76 vCPU-minutes."]}}